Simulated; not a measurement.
{"material": "amorphous Ti₇₇Ba₂₃ oxide", "family": "optical oxide films and glasses", "design": {"base": "Ti", "second": "Ba", "second_percent": 23, "third": null, "third_percent": 0, "fourth": null, "fourth_percent": 0}, "nominal_atomic_percent": {"Ba": 8.3, "O": 63.9, "Ti": 27.8}, "method": "One cell of this glass, which learned potentials quenched from the melt and DFT then relaxed. One cell's values scatter about the glass's. Springs kept the hot anions from pairing. So fast a quench leaves more disorder than a real glass has, and the composition may really crystallise or unmix. VASP then calculated the cells in r²SCAN+rVV10 at one k-point, without spin. A cell counts as relaxed if no force is over 0.15 eV/Å. A learned potential proposes how the ions follow a strain or a field, and directions in which it slides are pinned. That can leave one cell's modulus a fifth too high. The moduli are Voigt's averages, an upper bound. Neighbours are counted within 1.32 times the cation's usual distance to its three nearest anions, and their means are over the cations. The mean bond length averages each kind of bond's median. The formation energy is from the elements' crystals and molecules, whose runs had their own cutoff and k-meshes, with no correction. The electrons' responses are plain r²SCAN's. The spectrum is of independent electrons on a finer mesh, with the empty bands raised by HSE06's shift. Tauc's line is fitted where α is 30,000 to 200,000 per cm, and no gap is given where it ends well below the cells' lowest transitions. The index is at 633 nm, from ε∞ in a finite field, with that spectrum's dispersion.", "check_against_measurements": {"summary": "Against measurements on dense films and bulk glasses of oxides and oxynitrides, this method's mean error, and its root-mean-square error in a change, were: density 1% low and 5% (45 cases); Young's modulus 18% low and 21% (29 cases); index 1% high and 3% (34 cases); dielectric constant κ 3% low and 37% (76 cases); Tauc gap 13% low and 23% (31 cases, and 1 with no value). Over amorphous materials of all sorts, they were 1% high and 2% for 50 bond lengths, and 1% high and 13% for 53 coordination numbers. No formation energy or thermal conductivity was compared.", "properties": {"density": {"bar": "met", "least_change_taken_as_resolved": "12%"}, "Young's modulus": {"bar": "missed, with an error in a change of 21% (23% among films), against a bar of 11% and 64% for predicting no change", "least_change_taken_as_resolved": "26%"}, "refractive index": {"bar": "missed, with an error in a change of 4.1% among films, against a bar of 3.5% and 19% for predicting no change", "least_change_taken_as_resolved": "7%"}, "dielectric constant κ": {"bar": "missed, with an error in a change of 37% (45% among films), against a bar of 15% and 90% for predicting no change", "least_change_taken_as_resolved": "57%"}, "Tauc gap": {"bar": "missed, with an error in a change of 23%, against a bar of 9% and 39% for predicting no change", "least_change_taken_as_resolved": "26%"}, "mean bond length": {"bar": "missed, with an error in a change of 2.7% among films, against a bar of 2% and 22% for predicting no change", "least_change_taken_as_resolved": "4%"}, "mean coordination number": {"bar": "missed, with an error in a change of 13% (15% among films), against a bar of 10% and 69% for predicting no change", "least_change_taken_as_resolved": "17%"}}}, "atoms_in_the_cell": {"Ba": 8, "O": 64, "Ti": 28}, "density_g_per_cm3": 4.285, "youngs_modulus_gpa": 84.318, "mean_coordination": 6.194, "mean_bond_length_angstrom": 2.216, "formation_energy_ev_per_atom": -3.337, "bulk_modulus_gpa": 65.846, "shear_modulus_gpa": 32.769, "failures": [], "structure_from_the_learned_potential": {"cubic_cell_side_angstrom": 11.023, "positions_angstrom": {"Ba": [[5.905, 0.974, 2.986], [8.023, 4.471, 8.625], [8.371, 7.169, 5.583], [3.983, 2.043, 10.107], [4.705, 7.563, 1.97], [10.204, 3.409, 4.79], [1.855, 8.716, 5.195], [10.262, 3.599, 0.773]], "O": [[10.212, 0.5, 5.757], [1.144, 2.261, 9.865], [5.684, 5.742, 8.97], [4.594, 2.175, 5.649], [2.134, 9.043, 7.943], [6.099, 2.711, 8.112], [3.794, 5.587, 7.005], [9.591, 5.284, 6.699], [5.158, 3.587, 2.507], [11.021, 10.687, 8.473], [5.921, 7.481, 6.599], [0.942, 6.93, 9.183], [8.503, 4.271, 2.656], [4.749, 0.489, 7.972], [4.429, 10.602, 4.671], [1.803, 0.306, 0.885], [2.742, 2.897, 7.464], [6.566, 5.588, 1.329], [0.129, 4.887, 2.871], [4.164, 9.585, 6.797], [2.729, 5.529, 2.378], [8.257, 10.036, 10.368], [1.514, 10.392, 3.2], [2.063, 0.366, 6.141], [6.498, 9.415, 8.618], [10.853, 7.72, 1.238], [0.081, 7.401, 3.716], [4.407, 9.83, 10.389], [2.024, 3.4, 4.527], [1.008, 9.433, 10.529], [0.12, 2.474, 7.294], [2.513, 0.188, 9.18], [6.926, 9.622, 5.03], [6.996, 3.069, 4.412], [8.199, 1.501, 1.247], [7.222, 1.105, 6.398], [3.291, 1.735, 3.025], [2.66, 4.53, 9.511], [10.97, 1.774, 2.674], [6.404, 0.724, 10.221], [8.724, 9.758, 7.134], [8.54, 0.637, 3.753], [4.192, 7.789, 8.777], [8.408, 1.682, 8.962], [7.948, 7.263, 8.276], [4.097, 4.703, 4.65], [9.902, 8.259, 9.626], [4.35, 7.664, 4.618], [9.101, 5.927, 10.854], [2.224, 8.187, 1.935], [6.343, 4.679, 6.403], [6.459, 5.954, 4.125], [3.895, 6.163, 10.918], [0.889, 5.625, 0.48], [6.103, 9.9, 1.49], [9.404, 9.269, 4.458], [10.829, 4.668, 9.001], [1.282, 4.962, 6.703], [8.279, 7.62, 2.306], [10.938, 7.766, 6.997], [10.245, 10.014, 1.977], [10.273, 0.842, 0.0], [2.794, 3.351, 1.124], [6.658, 7.852, 10.709]], "Ti": [[0.897, 0.301, 10.122], [0.533, 8.684, 8.51], [6.653, 1.068, 8.243], [2.634, 5.008, 0.388], [9.53, 0.69, 2.267], [5.155, 5.894, 5.584], [0.013, 5.903, 7.542], [0.41, 0.746, 6.973], [8.472, 10.637, 5.423], [1.151, 9.431, 1.384], [6.828, 4.512, 3.027], [8.462, 0.805, 10.526], [3.719, 9.866, 8.692], [2.816, 4.04, 6.035], [9.794, 8.438, 2.897], [5.24, 9.005, 5.454], [3.881, 0.498, 6.176], [0.949, 6.296, 2.384], [1.221, 3.44, 8.531], [7.698, 6.778, 0.763], [6.213, 9.849, 10.793], [6.246, 2.843, 6.007], [6.091, 7.557, 8.484], [3.41, 3.68, 3.01], [3.902, 5.975, 8.946], [8.407, 9.014, 8.711], [10.693, 6.882, 10.59], [1.716, 1.0, 2.592]]}}, "structure_relaxed_by_dft": {"cubic_cell_side_angstrom": 11.03, "positions_angstrom": {"Ba": [[5.925, 0.977, 3.004], [8.025, 4.494, 8.635], [8.374, 7.146, 5.566], [3.983, 2.058, 10.094], [4.714, 7.555, 1.978], [10.205, 3.378, 4.793], [1.862, 8.734, 5.211], [10.289, 3.593, 0.768]], "O": [[10.223, 0.503, 5.76], [1.134, 2.266, 9.882], [5.683, 5.747, 8.985], [4.558, 2.223, 5.692], [2.132, 9.059, 7.948], [6.068, 2.761, 8.141], [3.814, 5.561, 7.015], [9.617, 5.269, 6.684], [5.153, 3.583, 2.503], [11.026, 10.692, 8.481], [5.923, 7.493, 6.591], [0.964, 6.941, 9.195], [8.507, 4.273, 2.651], [4.763, 0.496, 7.98], [4.433, 10.627, 4.682], [1.807, 0.308, 0.877], [2.73, 2.885, 7.505], [6.551, 5.594, 1.325], [0.127, 4.901, 2.878], [4.162, 9.602, 6.799], [2.735, 5.53, 2.385], [8.274, 10.036, 10.357], [1.524, 10.395, 3.199], [2.065, 0.366, 6.156], [6.502, 9.389, 8.638], [10.842, 7.721, 1.231], [0.09, 7.426, 3.706], [4.414, 9.823, 10.386], [2.035, 3.391, 4.542], [0.992, 9.443, 10.533], [0.112, 2.469, 7.307], [2.513, 0.197, 9.187], [6.929, 9.649, 5.042], [6.976, 3.091, 4.414], [8.2, 1.494, 1.247], [7.201, 1.169, 6.418], [3.301, 1.726, 3.033], [2.654, 4.529, 9.533], [10.98, 1.764, 2.668], [6.418, 0.711, 10.222], [8.729, 9.759, 7.125], [8.544, 0.646, 3.756], [4.188, 7.786, 8.752], [8.403, 1.708, 8.967], [7.944, 7.254, 8.268], [4.096, 4.709, 4.654], [9.907, 8.228, 9.602], [4.351, 7.672, 4.627], [9.104, 5.919, 10.865], [2.22, 8.179, 1.903], [6.368, 4.713, 6.413], [6.452, 5.949, 4.119], [3.887, 6.18, 10.922], [0.898, 5.636, 0.483], [6.112, 9.912, 1.493], [9.423, 9.266, 4.46], [10.84, 4.694, 9.013], [1.303, 4.94, 6.726], [8.273, 7.606, 2.341], [10.964, 7.757, 6.991], [10.251, 10.015, 1.976], [10.274, 0.836, 0.003], [2.764, 3.349, 1.139], [6.682, 7.863, 10.743]], "Ti": [[0.892, 0.304, 10.128], [0.534, 8.668, 8.517], [6.644, 1.123, 8.247], [2.634, 5.005, 0.387], [9.534, 0.688, 2.262], [5.148, 5.91, 5.58], [0.025, 5.897, 7.53], [0.413, 0.743, 6.989], [8.529, 10.608, 5.389], [1.152, 9.44, 1.375], [6.826, 4.509, 3.02], [8.466, 0.803, 10.524], [3.71, 9.871, 8.692], [2.85, 4.012, 6.05], [9.806, 8.424, 2.875], [5.245, 9.026, 5.453], [3.886, 0.513, 6.187], [0.96, 6.299, 2.379], [1.212, 3.443, 8.539], [7.708, 6.773, 0.777], [6.221, 9.85, 10.8], [6.237, 2.88, 6.02], [6.091, 7.551, 8.464], [3.408, 3.676, 3.014], [3.901, 5.982, 8.963], [8.409, 9.018, 8.703], [10.7, 6.868, 10.593], [1.727, 0.997, 2.586]]}}, "run_times": ["melt and quench on the learned potential PET-MAD-S 1.6 (with VASP's single points, to correct its pressure), 6 runs (100 to 102 atoms): 5,471 to 10,446 s each on 4 vCPUs (AMD EPYC, Intel Xeon).", "r²SCAN+rVV10 relaxation in VASP, 6 runs (100 to 102 atoms): 518 to 841 s each on 16 vCPUs (AMD EPYC, Intel Xeon).", "r²SCAN response to a field in VASP, 4 runs (100 to 102 atoms): 1,205 to 2,543 s each on 16 vCPUs (AMD EPYC, Intel Xeon).", "r²SCAN+rVV10 force constants in VASP, 4 runs (100 to 102 atoms): 703 to 1,462 s each on 16 vCPUs (AMD EPYC, Intel Xeon).", "r²SCAN+rVV10 elastic constants in VASP, 6 runs (100 to 102 atoms): 1,264 to 3,909 s each on 16 vCPUs (AMD EPYC, Intel Xeon).", "HSE06 levels in VASP, 4 runs (100 to 102 atoms): 213 to 497 s each on 16 vCPUs (AMD EPYC, Intel Xeon).", "r²SCAN optical spectrum in VASP, 4 runs (100 to 102 atoms): 766 to 1,195 s each on 16 vCPUs (AMD EPYC, Intel Xeon)."]}